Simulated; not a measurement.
{"formula": "ScTi2Ta", "space_group": "P4/mmm", "property": "relaxed structure and formation energy", "method": {"name": "r²SCAN", "program": "dft", "known_error": "On alloys and other crystals with few anions or none in our tests, it missed measured formation enthalpies by 0.05 eV per atom and volumes by 1.5% on average. Its competing phases and elements may have used any of our builds. Put on one zero, their energies agreed within 0.13 meV per atom in nine of ten, but about one magnetic run in fifty ended in another state."}, "notes": ["The values with spin–orbit coupling rest on a further run, with no atom moved and the spins started along c. All the others leave it out.", "The hull is built from a list of measured and predicted phases of these elements, in the same method. Most of those were relaxed by a learned potential and then loosely by DFT, which in a few left the potential's cell as it was.", "In our tests the cohesive energies of 22 transition metals missed by 0.4 eV per atom on average, and a compound carries its elements' errors in proportion.", "The states at the Fermi level are averaged over about 0.1 eV.", "Our list of phases has no other structure of this formula, so none was compared.", "r²SCAN can give a metal moments that are too large, or that the real one lacks, and can choose the wrong order."], "caution": "Some of these results are doubtful; see the notes after them.", "structure": {"cell": {"a": 3.404, "c": 6.723}, "sites": [["Sc", "1a", 0, 0, 0], ["Ti", "2h", 0.5, 0.5, 0.287], ["Ta", "1b", 0, 0, 0.5]], "relaxed_in": "r²SCAN", "before_relaxation": {"source": "a calculated one from the Alexandria database", "space_group": "P4/mmm", "cell": {"a": 3.44, "c": 6.502}, "sites": [["Sc", "1a", 0, 0, 0], ["Ti", "2h", 0.5, 0.5, 0.2901], ["Ta", "1b", 0, 0, 0.5]]}}, "values": {"formation_energy_eV_per_atom": 0.1, "energy_above_hull_meV_per_atom": 102, "cohesive_energy_eV_per_atom": 5.24, "band_gap_eV": 0.0, "states_at_fermi_level_per_eV_per_atom": 1.1, "unenhanced_sommerfeld_coefficient_mJ_per_K2_per_mol_of_atoms": 2.6, "density_g_per_cm3": 6.86, "volume_Å3_per_atom": 19.47, "magnetic_order": "ferrimagnetic", "kind_of_order_is_decided_in_this_method": true, "net_moment_μB_per_formula_unit": 1.05, "formation_energy_with_spin_orbit_eV_per_atom": 0.098, "band_gap_with_spin_orbit_eV": 0.0, "states_at_fermi_level_with_spin_orbit_per_eV_per_atom": 1.09, "dimensions_of_bonding": 3, "is_polar": false, "nearest_neighbours_Å": {"Ti–Ta": 2.8, "Sc–Ti": 3.08}, "neighbours": {"Sc": "8 Ti at 3.08 Å, 2 Ta at 3.36 Å and 4 Sc at 3.40 Å", "Ti": "4 Ta at 2.80 Å, 5 Ti (1 at 2.86 and 4 at 3.40 Å) and 4 Sc at 3.08 Å", "Ta": "8 Ti at 2.80 Å, 2 Sc at 3.36 Å and 4 Ta at 3.40 Å"}, "lowest_mixture_of_other_formulas": [{"formula": "Ti", "share_of_atoms": 0.5}, {"formula": "Ta", "space_group": "P-42_1m", "share_of_atoms": 0.25, "formation_energy_eV_per_atom": -0.01, "lies_below_the_elements_reference": true, "structure_is_from": "the Materials Project"}, {"formula": "Sc", "share_of_atoms": 0.25}], "energy_above_that_mixture_meV_per_atom": 102}, "notes_on_the_results": {"notes": ["DFT reaches this structure both by itself and after a learned potential has taken the relaxation's first steps. No distortion of lower symmetry was looked for, except any that an order of spins or orbitals brings, so the crystal may be unstable against one.", "The formation energy is relative to hcp Sc (ferromagnetic in r²SCAN, unlike the real metal; the moments lower that metal by about 40 meV per Sc atom), ω-Ti (lower in r²SCAN than its usual form) and bcc Ta.", "In its magnetic order, a distortion shifts atoms by up to 0.03 Å, which is averaged out in the structure that is given."]}, "run_times": {"relaxation_and_ground_state": ["The learned potential PET-MAD, first guess at the structure, which DFT may not use (4 atoms): 9 s on 4 vCPUs (Intel Xeon).", "r²SCAN single point, 26 runs: from 4 s (4 atoms, 100 k-points, spin-polarised) to 56 s (8 atoms, 576 k-points, spin-polarised) on 4 vCPUs (AMD EPYC), summing to 4.7 min.", "r²SCAN single point, 2 runs (8 atoms, spin-polarised): 11 s (250 k-points, light settings) and 31 s (1,372 k-points) on 16 vCPUs (Intel Xeon).", "r²SCAN relaxation, 5 runs (4 atoms, spin-polarised): from 6 s (192 k-points, 4 steps) to 21 s (486 k-points, 10 steps) on 4 vCPUs (AMD EPYC), summing to 71 s.", "r²SCAN relaxation, 5 runs (spin-polarised): from 11 s (4 atoms, 2,700 k-points, 5 steps) to 26 s (8 atoms, 576 k-points, 5 steps) on 16 vCPUs, summing to 80 s.", "r²SCAN single point, 2 runs (8 atoms, 200 k-points, spin-polarised, light settings): 13 to 34 s each on 4 vCPUs (AMD EPYC).", "r²SCAN single point with band energies (8 atoms, 576 k-points, bands at 149 k-points, spin-polarised): 21 s on 16 vCPUs (Intel Xeon).", "r²SCAN single point with density of states (8 atoms, 108 k-points, 864-point k-mesh for the density of states, spin-polarised): 20 s on 4 vCPUs (AMD EPYC).", "r²SCAN+SOC single point with density of states (8 atoms, 108 k-points, 864-point k-mesh for the density of states): 26 s on 16 vCPUs (Intel Xeon).", "Together these used 74 vCPU-minutes."]}}